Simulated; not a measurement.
{"defect": "Ga in place of Al", "place": "5.2 Å into the amorphous Al₂O₃ from interface 1, amorphous InGaZn₄O₇ under amorphous Al₂O₃", "stack": "amorphous Al₂O₃ on amorphous InGaZn₄O₇", "series": ["Ga on the Al site of amorphous Al₂O₃ in a stack of amorphous Al₂O₃ on amorphous InGaZn₄O₇, by its depth at interface 1, amorphous InGaZn₄O₇ under amorphous Al₂O₃"], "model": "The clean cell has 273 atoms and is 11.0 × 11.0 Å in the plane. It repeats 14 Å of amorphous InGaZn₄O₇ and 11 Å of amorphous Al₂O₃, with no vacuum. The periodic stack has 14 Å of amorphous InGaZn₄O₇ and 11 Å of amorphous Al₂O₃, with two abrupt interfaces and no hydrogen. Both glasses were melted and quenched together, with walls to keep their cations from mixing, on the learned potential NEP89, and then annealed on the learned potential PET-MAD, while a restraint kept the layers from polarising along the normal. This one was chosen from 10 that r²SCAN relaxed, by their energies, gaps, built-in fields and odd coordinations. r²SCAN aged it by keeping whichever of 490 local disturbances lowered it, and relaxed its atoms and its period at a fixed area. The disorder of so small a cell leaves a built-in field of about 0.6 V/nm in the amorphous Al₂O₃, in r²SCAN. It is one model of many possible local structures.", "method": "Plane-wave PAW DFT in our DFT code, with waves that fade out about a cutoff of 510 eV and end at 561, the one k-point (¼, ¼, ¼) and 0.01 eV of Gaussian smearing. The meta-GGA r²SCAN and the screened hybrid HSE06 each relaxed all the atoms, at a fixed lattice. The learned potential PET-MAD, which knows no charge, relaxed 48 starts near this site and proposed 12 forms. Rough neutral single points, and then the relaxed states' orbitals, suggested which charges could be stable with the Fermi level between about -0.2 and 4.1 eV on HSE06's scale below. No charge past ±4 was tried, nor past ±2 in a cell that differs from the clean one only by an O atom or an added H. r²SCAN relaxed the likeliest forms, and some that were built by rule, with the charge +2, +1, 0 or −1. In each charge that it held, it also relaxed any new form among the lowest two that another learned potential found from those forms and 32 or more distortions. That search had two rounds, whose starts and forms are counted together, repeats included. The second had more and other distortions, and handed up to twice as many forms to r²SCAN. HSE06 relaxed the lowest of them and further starts, with the charge 0 or −1. Each charge's lowest state was then solved again, in every functional, with a free spin and a search for lower electronic states. A charge counts only if it stays at the defect. Its periodic images are removed by this study's own solution of Komsa and Pasquarello's model, with a Gaussian charge and a fitted dipole between layers of calculated permittivity, lined up at the far atoms. As a check, HSE06 relaxed each state again in a cell of twice the area, without that search. A layer's band edges are calculated apart, in the same functional on a k-mesh, and lined up by the potential at its inner atoms. They are the bulk material's, and lack a thin layer's confinement, though a monolayer's are those of the lone sheet. A crystal's have r²SCAN's shift from spin–orbit coupling, which nothing else has, and a glass's lie in the tails of its bands. No energy has vibrations or temperature.", "known_errors": "Against 10 measured levels of dangling bonds at Si and SiC under SiO₂, HSE06 was 0.58 eV off on average (28% of the gap). That failed our check, as it did no better between like cases than predicting no change. On Si its +1/0 levels were on average 0.31 eV too low (28%), and its 0/−1 levels 0.13 eV too high (12%). On SiC those of a C adatom over a second-layer C, which may not be the measured centre, were 2.01 eV too high (62%). Against 46 measured levels of main-group defects in bulk crystals, placed in the middle of such stacks' channels, HSE06 gave a value for 43, and was 0.13 eV off on average (7% of the gap). That missed our marks, but beat predicting no change between like cases. Against 24 measured levels of transition metals placed likewise, HSE06 was 0.18 eV off on average (13% of the gap). That passed our check. Against 9 measured levels in insulators, which are less surely assigned, HSE06 gave a value for 7, and was 0.54 eV off on average (8% of the insulator's calculated gap), mostly too low. That missed our marks, but beat predicting no change between like cases. Against 36 measured valence offsets at insulators, HSE06 was 0.73 eV off on average (36% of their size), mostly too low. That missed our marks, but beat predicting no change between like cases. HSE06's isotropic hyperfine couplings were a median of 22% from 9 measured ones. That missed our marks, but beat predicting no change between like cases. A 4×4 k-mesh moved r²SCAN's formation energies of seven defects by up to 0.03 eV (about 1%) in a stack on Si that is 12 Å wide, and a Si vacancy's by 0.18 eV (about 5%) in one of 11 Å. The search for forms had one round unless the method says two, and it can miss a lower one, above all in a glass. After one round, a harder search put some charge over 0.1 eV lower in r²SCAN in 18 of 70 random defects, by 0.55 eV on average (19% of those formation energies) and up to 1.3. After two, a third round did so in 8 of 50 others, by 0.47 eV on average (23% of those formation energies) and up to 1.0. A state with fewer than two unpaired electrons had our DFT code's light search for lower electronic states, and its standard one lowered none of 180 such states. In 139 defects, VASP's r²SCAN levels on the same structures differed by 0.02 eV on average (0.8% of the first layer's HSE06 gap).", "notes": ["None of the other charges that were tried gave HSE06 a deep level in that range. This cell can't show a shallow level.", "The defect may have further levels in its own layer's wider gap, since a charge whose orbital lies in the bands of amorphous InGaZn₄O₇ can't be kept on it here."], "conventions": "Edges, levels and orbitals count from each functional's own valence edge of amorphous InGaZn₄O₇, where that layer comes nearest to the defect. A formation energy has the Fermi level there, and exchanges atoms with α-Ga and fcc Al. A solid element has its r²SCAN structure, a dense k-mesh, and no spin unless it's Cr, Mn, Fe, Co or Ni. A hybrid's energy for a metal is a doubtful zero, as the program often warned there of an unstable state, and its search lowered Co and Ni by 0.1 to 0.3 eV an atom. Atoms keep their numbers in the clean stack. The near atoms' places count from the defect's centre, with z across the layers. Each is at its periodic image nearest that, so a bond may cross the cell's edge. An IAO charge is an atom's charge in our DFT code's intrinsic atomic orbitals.", "the_site_in_the_clean_stack_in_HSE06": {"atoms": [{"atom": "Al160", "bonds_angstrom": ["O 1.762", "O 1.770", "O 1.773", "O 1.774"], "bond_angles_degrees": [85.5, 97.6, 108.4, 117.5, 123.4, 126.5], "iao_charge": 1.37}]}, "band_edges_eV": {"HSE06": {"amorphous InGaZn₄O₇": {"valence": 0.0, "conduction": 2.47}, "amorphous Al₂O₃": {"valence": -0.14, "conduction": 5.29}}, "HISS": {"amorphous InGaZn₄O₇": {"valence": 0.0, "conduction": 3.4}, "amorphous Al₂O₃": {"valence": -0.24, "conduction": 6.27}}, "TASK": {"amorphous InGaZn₄O₇": {"valence": 0.0, "conduction": 2.25}, "amorphous Al₂O₃": {"valence": -0.29, "conduction": 5.82}}, "r²SCAN": {"amorphous InGaZn₄O₇": {"valence": 0.0, "conduction": 1.32}, "amorphous Al₂O₃": {"valence": -0.17, "conduction": 4.2}}}, "lowest held charges as the Fermi level rises through the gap of amorphous InGaZn₄O₇": {"HSE06": ["0"], "HISS": ["0"], "TASK": ["0"], "r²SCAN": ["0"]}, "charge_states": [{"charge": "0", "formation_energy_eV": {"HSE06": 2.91, "HISS": 3.06, "r²SCAN": 2.99}, "in_HSE06": {"net_spin_moment_mu_B": 0, "atoms": [{"atom": "Ga274", "bonds_angstrom": {"O220": 1.84, "O250": 1.842, "O134": 1.843, "O268": 1.844}, "bond_angles_degrees": [82.3, 96.4, 108.7, 119.7, 124.8, 127.1], "iao_charge": 1.18}], "new_bonds_angstrom": {"O134–Ga274": 1.84, "O220–Ga274": 1.84, "O250–Ga274": 1.84, "O268–Ga274": 1.84}, "largest_move_of_a_host_atom_angstrom": {"within 5 Å": 0.09, "beyond": 0.03}, "included_correction_for_periodic_images_eV": 0.0, "near_atoms_angstrom": {"Ga274": [0.0, 0.0, 0.0], "O220": [-0.03, 1.23, -1.37], "O250": [1.83, -0.2, 0.06], "O134": [-1.19, -1.35, -0.39], "O268": [-0.96, 0.06, 1.57], "Al182": [-2.19, -1.23, 1.19], "O199": [0.6, 2.73, 0.85], "Al179": [-1.71, 1.66, -1.74], "Al162": [1.54, 1.44, -2.17], "Al190": [2.79, -0.01, 1.63], "Al174": [2.76, -1.12, -1.28], "O137": [-2.4, 0.19, -2.2], "O272": [1.94, -1.37, 2.39], "O213": [2.02, -0.19, -2.7], "Al161": [-1.42, -2.72, -1.43], "O256": [-2.24, 2.58, -0.34], "Al171": [1.7, -2.73, 1.31]}}, "change of HSE06's formation energy in a cell of twice the area, eV": 0.0, "higher_forms_without_the_electronic_search": {"r²SCAN": [{"eV_higher": 0.29, "net_spin_moment_mu_B": 0, "new_bonds_angstrom": {"O133–Al182": 1.94, "O134–Ga274": 1.85, "O220–Ga274": 1.83, "O250–Ga274": 1.84, "O268–Ga274": 1.84}, "broken_bonds_angstrom": {"Al182–O227": 2.76}}]}}], "to_add_to_HSE06's_formation_energies_eV": {"with Al from amorphous Al₂O₃ that is in equilibrium with the element O": -7.49}, "charges_tried_and_not_held": {"HSE06": {"−1": "an electron lay in the stack's own empty states, wholly or in part"}, "r²SCAN": {"+2": "a hole lay in the stack's own filled states, wholly or in part", "+1": "a hole lay in the stack's own filled states, wholly or in part", "−1": "an electron lay in the stack's own empty states, wholly or in part"}}, "agreement_of_the_functionals": {"formation_energies_of_one_sign": "1 of 1"}, "run_times": ["r²SCAN relaxation in our DFT code, 8 runs (273 atoms): 41 to 499 s each on 16 vCPUs (AMD EPYC, Intel Xeon, Intel Xeon 6975P-C, Intel Xeon Platinum 8488C).", "search of the defect's forms with the learned potential PET-MAD, 2 runs (273 atoms): 163 to 215 s each on 16 vCPUs (AMD EPYC).", "r²SCAN single point with a search for lower states in our DFT code, 2 runs (273 atoms): 156 to 331 s each on 16 vCPUs (AMD EPYC, Intel Xeon).", "r²SCAN rough single points on the proposed forms in our DFT code, 4 runs (273 atoms): 123 to 316 s each on 16 vCPUs (AMD EPYC, Intel Xeon).", "relaxations with a learned potential, and not DFT, 2 runs (273 atoms): 7 to 12 s each on one shared H100.", "HSE06 relaxation in our DFT code, 2 runs (273 atoms): 400 to 573 s each on 16 vCPUs (AMD EPYC, Intel Xeon).", "HSE06 single point with a search for lower states in our DFT code (273 atoms): 607 s on 32 vCPUs (AMD EPYC).", "HSE06 relaxation in our DFT code (273 atoms): 720 s on 32 vCPUs (AMD EPYC).", "HSE06 single point with a search for lower states in our DFT code (273 atoms): 51 s on one H100.", "HISS single point with a search for lower states in our DFT code (273 atoms): 54 s on one H100.", "HISS single point with a search for lower states in our DFT code (273 atoms): 625 s on 32 vCPUs (AMD EPYC).", "TASK single point with a search for lower states in our DFT code (273 atoms): 13 s on one H100.", "TASK single point with a search for lower states in our DFT code (273 atoms): 135 s on 16 vCPUs (AMD EPYC).", "HSE06 relaxation in our DFT code (546 atoms): 30 s on one H200.", "HSE06 relaxation in our DFT code (546 atoms): 49 s on one H100."]}